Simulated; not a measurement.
{"step": "Si–Si + a free H atom → Si• + H–Si, or a bridge of H", "site": "a vacancy of O", "place": "5.9 Å into the amorphous SiO₂ from interface 1, Si(001) under SiO₂", "stack": "SiO₂ on Si(001)", "series": ["the reactions of one O vacancy (at O201, a vacancy of O) in a stack of SiO₂ on Si(001), by the reagent"], "model": "The clean cell has 258 atoms and is 12.2 × 12.2 Å in the plane. It repeats 18 Å of Si and 12 Å of amorphous SiO₂, with no vacuum. In the plane the Si has r²SCAN's lattice constant (a = 5.444 Å). The film is one small, fully bonded network of about 2.3 g/cm³, which stands in for the glass. The channel's atoms with one, two and three bonds to O number 2, 6 and 2 at interface 1, and 4, 5 and 2 at interface 2. The cell is one of 48 networks that were annealed by switching bonds under a model of springs, with six H atoms on chosen sorts of site. The learned potential PET-MAD relaxed the lowest, and r²SCAN chose among eight for a low energy, a clean gap, a small field in the channel and a usual density. The cell was aged until 47 anneals and pushes with PET-MAD proposed nothing that r²SCAN put 0.01 eV lower. r²SCAN then relaxed its atoms and its period. A real interface has many local structures, and this is only one.", "method": "Plane-wave PAW DFT in our DFT code, with waves that fade out about a cutoff of 510 eV and end at 561, the one k-point (¼, ¼, ¼) and 0.01 eV of Gaussian smearing. A model of springs sketched routes for this step, with its possible partners and the sides from which they meet. A learned potential followed those, and proposed 3 routes. The meta-GGA r²SCAN took a single point at each one's top, and relaxed the ends of the lowest 2, with all atoms free in a fixed lattice. It ran a climbing-image nudged elastic band of five inner images on 2 of them, and the one with about the lowest top is given, with a preference for the named bonds and for low ends. The screened hybrid HSE06 then relaxed that route's ends and band again. The values in the double range-separated hybrid HISS and the long-range corrected hybrid LC-ωPBE are single points on HSE06's structures. The values in r²SCAN+rVV10 and the GGA RPBE are single points on r²SCAN's structures. The periodic images of each stage's fitted dipole are removed by this study's own model of layered dielectrics. Every functional's start, top and end were solved with a search for lower electronic states. This is one step at one site of one model, and another mechanism can be lower. The energies have no vibrations, tunnelling or temperature.", "known_errors": "Against 10 measured activation energies of H₂'s reaction with dangling bonds and of the H's loss, with zero-point terms, HSE06 was 0.35 eV off on average (16% of their size). That missed our marks, but beat predicting no change between like cases. The others' mean misses were: HISS 0.36 eV (17%), r²SCAN 0.39 eV (18%). At the Si and Ge of a channel, its barriers counted from H₂ in the gas were on average 0.33 eV too low (21%), and its energies to free an H atom 0.48 eV too high (18%). Some of the measured barriers count from H₂ dissolved in the oxide, which could move that first error by 0.1 eV (6%) either way. Those are all in Si, SiGe, SiC or SiO₂, and no other material's, passivant's or step's energy was checked. In 162 cases drawn at random, a wider search from another seed found a top over 0.1 eV lower in r²SCAN for 11, by up to 1.05 eV (65% of its barrier). In 124 cases, VASP's r²SCAN barrier on the same structures differed by 0.01 eV on average (0.9%). A site alone was relaxed once from the clean stack's structure, with no search for lower forms. ", "notes": ["In HSE06 the program warned that an end may lie above its minimum, which would make the barrier from it too low.", "In HSE06 an atom over 5 Å away moves by over 0.4 Å between the ends, so the energies may include a change in the stack itself.", "In HSE06 the path passes a well of at least 0.82 eV, so it is more than one step, and only one of its tops was climbed.", "In HSE06 the path dips at least 0.68 eV under its start on that side of the top, so the barrier from that dip is higher.", "In r²SCAN the path from the start has to climb at least 0.50 eV out of a well past the top, which is more than its barrier. So no rate is given that way.", "In r²SCAN the path passes a well of at least 0.50 eV, so it is more than one step, and only one of its tops was climbed.", "An H lies between its bonds at only one of HSE06's and r²SCAN's tops. So r²SCAN's zero-point terms may not suit the hybrids' barriers, and neither the hybrids' rates nor an isotope ratio is given.", "In HSE06, HISS and LC-ωPBE the top has an electron in the stack's own bands, or on atoms further from the site. Its energy then may depend on this thin cell, so no barrier or reaction energy uses it."], "conventions": "The reaction energy is the end's less the start's. Each is this route's own local minimum, with the reactants or the products side by side, and their lowest form can lie well under it. Atoms keep their numbers in the clean stack, but for added ones and the site's own H, which follow those, and z runs across the layers. Each near atom is given in one periodic image, so a bond may cross the cell's edge. An IAO charge is an atom's charge in our DFT code's intrinsic atomic orbitals.", "bonds_in_HSE06": {"broken": ["Si146–Si164"], "formed": ["Si164–H259"]}, "barrier_eV": {"r²SCAN": 0.17, "r²SCAN+rVV10": 0.17, "RPBE": 0.26}, "reverse_barrier_eV": {"r²SCAN": 1.02, "r²SCAN+rVV10": 1.01, "RPBE": 1.06}, "reaction_energy_eV": {"HSE06": -0.8, "HISS": -0.82, "LC-ωPBE": -0.83, "r²SCAN": -0.86, "r²SCAN+rVV10": -0.83, "RPBE": -0.81}, "eV over the neutral site alone and a free H atom": {"start": {"HSE06": 0.06, "HISS": 0.05, "LC-ωPBE": 0.05, "r²SCAN": -0.07, "r²SCAN+rVV10": -0.14, "RPBE": 0.18}, "top": {"r²SCAN": 0.1, "r²SCAN+rVV10": 0.03, "RPBE": 0.43}, "end": {"HSE06": -0.73, "HISS": -0.78, "LC-ωPBE": -0.77, "r²SCAN": -0.92, "r²SCAN+rVV10": -0.98, "RPBE": -0.63}}, "agreement_of_the_functionals": {"all_give_the_reaction_energy_one_sign": true}, "paths": {"HSE06": {"distance_along_it_angstrom": [0.0, 1.59, 3.61, 5.15, 6.06, 7.25, 8.32], "uncorrected_energy_eV": [0.0, 0.14, -0.19, -0.68, -0.55, 0.26, -0.8], "lengths_angstrom": {"Si146–Si164": [2.36, 2.36, 2.47, 2.81, 3.15, 3.35, 3.88], "Si164–H259": [4.19, 2.84, 2.1, 2.32, 2.14, 1.5, 1.45]}}, "r²SCAN": {"distance_along_it_angstrom": [0.0, 2.1, 3.83, 5.45, 6.6, 7.88, 9.12], "uncorrected_energy_eV": [0.0, 0.17, -0.4, -0.81, -0.49, -0.3, -0.86], "lengths_angstrom": {"Si146–Si164": [2.36, 2.37, 2.56, 2.88, 3.19, 3.12, 3.88], "Si164–H259": [4.08, 2.43, 2.25, 2.34, 1.83, 1.58, 1.46]}}}, "hydrogen's_vibrations_in_r²SCAN": {"moving_atoms_with_all_others_held": ["H259"], "harmonic_modes_per_cm": {"start": [143, 228, 338], "top": ["286i", 391, 625], "end": [816, 928, 2334]}, "zero_point_energy_to_add_eV": {"barrier": {"H": 0.019, "D": 0.013}, "reverse_barrier": {"H": -0.19, "D": -0.134}, "reaction_energy": {"H": 0.209, "D": 0.148}}}, "rates": {"about": "Estimates as (kT/h) exp(−barrier/kT), with any zero-point term above, and with no entropy or tunnelling. They are for atoms that already lie as at that end, so the supply of a reactant isn't in them. A barrier under 0.15 eV has none, nor has a path with no top between its ends, or an end that is held or that lies over a dip. The isotope ratio is from the harmonic partition functions of the modes above. An error of 0.1 eV is a factor of 18 at 125 °C, and of 6 at 400 °C.", "reverse at 125 °C": {"log10_per_second": {"r²SCAN": 2.4, "r²SCAN+rVV10": 2.5, "RPBE": 1.9}, "spread_in_decades": 0.6}, "reverse at 400 °C": {"log10_per_second": {"r²SCAN": 6.9, "r²SCAN+rVV10": 7.0, "RPBE": 6.6}, "spread_in_decades": 0.4}}, "electrons_in_HSE06": {"gap of Si, eV": 1.13, "start": {"iao_charges": {"H259": 0.01, "Si146": 1.38, "Si164": 1.41}, "hirshfeld_spins": {"H259": 0.83}, "localised orbitals over the valence edge of Si": [{"eV": -2.72, "spin": "down", "filling": 1.0, "largest_shares": {"Si146": 0.21, "Si164": 0.21, "O214": 0.1, "O245": 0.07}}, {"eV": -2.72, "spin": "up", "filling": 1.0, "largest_shares": {"Si146": 0.21, "Si164": 0.21, "O214": 0.1, "O244": 0.07}}]}, "top": {"iao_charges": {"H259": -0.25, "Si146": 1.68, "Si164": 1.67}, "hirshfeld_spins": {"Si146": 0.17, "O214": 0.03}}, "end": {"iao_charges": {"H259": -0.2, "Si146": 1.37, "Si164": 1.6}, "hirshfeld_spins": {"Si146": 0.61}, "localised orbitals over the valence edge of Si": [{"eV": -0.54, "spin": "up", "filling": 1.0, "largest_shares": {"Si146": 0.56, "O214": 0.1}}]}}, "ends_in_HSE06": {"start": [{"atom": "H259", "bonds_angstrom": {}}, {"atom": "Si146", "bonds_angstrom": {"O244": 1.625, "O214": 1.632, "O219": 1.637, "Si164": 2.356}, "bond_angles_degrees": [98.6, 101.3, 105.3, 106.0, 113.0, 132.5]}, {"atom": "Si164", "bonds_angstrom": {"O248": 1.623, "O245": 1.623, "O226": 1.624, "Si146": 2.356}, "bond_angles_degrees": [101.9, 107.0, 108.6, 109.2, 109.4, 120.2]}], "end": [{"atom": "H259", "bonds_angstrom": {"Si164": 1.455}}, {"atom": "Si146", "bonds_angstrom": {"O219": 1.621, "O214": 1.632, "O244": 1.648}, "bond_angles_degrees": [108.4, 108.5, 110.7]}, {"atom": "Si164", "bonds_angstrom": {"H259": 1.455, "O248": 1.611, "O226": 1.618, "O245": 1.632}, "bond_angles_degrees": [105.1, 109.3, 109.4, 110.6, 111.0, 111.3]}]}, "near_atoms_in_HSE06_angstrom": {"start": {"H259": [-3.2, -2.36, 1.61], "Si164": [-0.75, 0.87, 0.55], "Si146": [0.85, -0.86, 0.56], "O244": [0.02, -1.96, 1.42], "O245": [-1.81, 0.99, -0.67], "O214": [2.06, -0.17, 1.41], "O226": [0.0, 2.3, 0.67], "O248": [-1.55, 0.59, 1.93], "O219": [1.59, -1.69, -0.64], "O222": [0.69, -1.12, -2.91], "O200": [2.87, 1.19, -0.69], "Si156": [-2.64, 0.27, -1.84], "O203": [-1.71, -0.04, -3.11], "Si142": [3.23, 0.79, 0.82], "Si151": [1.48, -2.27, -2.14], "O198": [-3.23, -1.12, -1.25], "Si152": [0.43, 3.63, -0.15], "Si175": [-0.15, -3.56, 1.26], "Si161": [-2.22, 0.55, 3.4], "O246": [1.32, -4.2, 1.11], "O211": [4.6, -0.03, 0.89], "O187": [-2.5, -0.96, 3.88], "O228": [-0.87, -4.09, 2.58], "O254": [-4.98, 0.0, 1.3], "O233": [2.49, -3.22, 3.26], "O208": [-4.19, -3.52, -0.74], "Si168": [2.39, -4.53, 2.27], "O205": [-2.68, -3.48, 4.43], "O258": [-5.77, -4.08, 1.34]}, "top, those over 0.1 Å from the start": {"H259": [0.0, 0.0, 0.0], "Si164": [-0.94, 1.03, 0.55], "Si146": [1.37, -1.38, 0.75], "O244": [0.01, -2.01, 1.29], "O245": [-2.09, 1.17, -0.57], "O226": [-0.1, 2.39, 0.69], "O219": [1.92, -1.87, -0.64], "O222": [0.69, -1.14, -2.73], "O203": [-1.62, 0.06, -2.95], "Si151": [1.54, -2.36, -2.17], "Si175": [-0.22, -3.65, 1.26]}, "end, those over 0.1 Å from the start": {"H259": [-0.19, -0.03, -0.09], "Si164": [-1.02, 1.01, 0.52], "Si146": [1.82, -1.61, 0.9], "O244": [0.27, -2.01, 1.29], "O245": [-2.24, 1.25, -0.54], "O214": [2.01, -0.01, 1.16], "O226": [-0.18, 2.38, 0.68], "O219": [2.07, -1.97, -0.66], "O222": [0.74, -1.14, -2.7], "O200": [3.16, 1.36, -0.8], "Si156": [-2.73, 0.38, -1.81], "O203": [-1.58, 0.11, -2.88], "Si142": [3.29, 0.9, 0.72], "Si151": [1.58, -2.37, -2.13], "O246": [1.26, -4.37, 1.2], "O228": [-0.96, -3.95, 2.6], "O233": [2.46, -3.34, 3.35], "Si168": [2.37, -4.63, 2.33]}}, "other_routes_in_r²SCAN": ["Its top lies 0.02 eV under the given one's."], "run_times": ["r²SCAN relaxation in our DFT code (258 atoms): 66 s on 16 vCPUs (AMD EPYC).", "r²SCAN single point with a search for lower states in our DFT code, 5 runs (257 to 258 atoms): 119 to 355 s each on 16 vCPUs (AMD EPYC, Intel Xeon).", "sketches of the reaction's routes from a model of springs: 6 s on 2 vCPUs (AMD EPYC).", "searches for saddles and their ends with a learned potential, and not DFT (258 atoms): 111 s on one shared H100.", "r²SCAN single point in our DFT code, 3 runs (258 atoms): 100 to 304 s each on 16 vCPUs (AMD EPYC, Intel Xeon).", "r²SCAN relaxation of a reaction's end in our DFT code, 5 runs (257 to 258 atoms): 187 to 418 s each on 16 vCPUs (AMD EPYC 9755, AMD EPYC 9R45, Intel Xeon).", "r²SCAN elastic band in our DFT code, 2 runs (258 atoms): 1,900 to 5,121 s each on 32 vCPUs (AMD EPYC).", "HSE06 relaxation in our DFT code (258 atoms): 20 s on one H100.", "HSE06 single point with a search for lower states in our DFT code (258 atoms): 34 s on one H200.", "HSE06 relaxation of a reaction's end in our DFT code, 3 runs (257 to 258 atoms): 385 to 874 s each on 16 vCPUs (AMD EPYC, Intel Xeon).", "HSE06 elastic band in our DFT code (258 atoms): 19,088 s on 32 vCPUs (AMD EPYC).", "HSE06 single point with a search for lower states in our DFT code, 3 runs (258 atoms): 38 to 92 s each on one H100.", "HSE06 single point with a search for lower states in our DFT code (257 atoms): 577 s on 32 vCPUs (AMD EPYC).", "HISS single point with a search for lower states in our DFT code, 3 runs (258 atoms): 50 to 110 s each on one H100.", "HISS single point with a search for lower states in our DFT code (258 atoms): 60 s on one H200.", "HISS single point with a search for lower states in our DFT code (257 atoms): 827 s on 32 vCPUs (AMD EPYC).", "RPBE single point with a search for lower states in our DFT code, 5 runs (257 to 258 atoms): 65 to 407 s each on 16 vCPUs (AMD EPYC, Intel Xeon).", "r²SCAN+rVV10 single point with a search for lower states in our DFT code, 5 runs (257 to 258 atoms): 100 to 478 s each on 16 vCPUs (AMD EPYC, Intel Xeon).", "LC-ωPBE single point with a search for lower states in our DFT code, 4 runs (257 to 258 atoms): 84 to 243 s each on one H100.", "LC-ωPBE single point with a search for lower states in our DFT code (258 atoms): 83 s on one H200.", "r²SCAN displacements of hydrogen in our DFT code, 3 runs (258 atoms): 299 to 455 s each on 16 vCPUs (AMD EPYC)."]}